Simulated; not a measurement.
{"step": "Al(N(CH3)2)I* → AlI* + N(CH3)2*", "face": "Al₃Sc(111)", "about": "Part of a network of reactions for the thermal atomic layer deposition of Al3Sc on itself. The slab was cut from the crystal at rev-vdW-DF2's lattice (a = 4.094 Å), and is 7.3 Å thick, with its lowest 50% of atoms held and Al and Sc outermost. In rev-vdW-DF2 it had the lowest surface energy of 9 endings of 5 low-index faces that aren't polar, each in its smallest cell, at chemical potentials midway between those of the film's equilibria with its two neighbouring solids. In rev-vdW-DF2's tests of this slab with Cl, CO and an adatom, a finer k-mesh than the energies' moved an energy of adsorption by up to 0.03 eV (2.3%), a wider cell (where the site was the same) by 0.04 eV (2.8%), and more held layers by 0.11 eV (7.6%), where the percentages are of those energies' mean size.", "method": "Plane-wave PAW DFT in our DFT code. rev-vdW-DF2 made the structures and vibrations, from starts that learned potentials proposed, and r²SCAN+rVV10, optB88-vdW and RPBE are single points on those structures. optB88-vdW is close kin to rev-vdW-DF2, so their agreement shows little, and RPBE has no dispersion, so it binds large fragments too weakly. A star marks what is adsorbed. Each fragment is alone in its cell on a clean face, where a film that grows is crowded and rough. Energies are electronic, with no zero-point energy unless they say so. The slab is Al48Sc16, with its lowest 32 atoms held, in a cell of 1.16 nm² by 25 Å, with a dipole correction. Its k-mesh is 2×2 shifted for structures and 3×3 shifted for energies, which are extrapolated from a Gaussian smearing of 0.2 eV. Each energy had a search for lower electronic states. rev-vdW-DF2's also tested for a magnet, and the other methods have spin only where it found one. Wavenumbers are with the slab held still, so by the reduced mass the stretch of a bond to one of its atoms is too low, by up to about half where that atom is much the lighter. Reactants and products are each at their lowest found, and apart, from runs that aren't among those timed here. Atoms count as bonded within 1.22 times the sum of their covalent radii plus 0.1 Å, and hollows of different stacking aren't told apart.", "search": "The learned potential PET-MAD began 18 scans and 40 guesses with the bonds half made, and refined the lowest, which it also tried at 24 other places. Another learned potential climbed from 32 copies of the lowest tops. DFT tried 4 of the lowest paths, and a lower one may exist. Moves between sites and conformers are taken to be faster than the step. One calculator jumped between all these structures, which is the likely cause of any warning on its trajectory's energy.", "known_errors": ["Against 15 barriers of small molecules on Ru, Rh, Ir and NiAl, derived from measurements (three are those of functionals that match molecular beams, one of them RPBE), the mean absolute error was 0.41 eV (46% of the mean size) in rev-vdW-DF2, 0.50 (55%) in r²SCAN+rVV10, 0.35 (39%) in optB88-vdW and 0.16 (18%) in RPBE. On average rev-vdW-DF2 put the 7 from the gas 0.56 eV (77%) too low, the 5 splittings on the surface 0.29 eV (31%) too low and the 3 recombinations 0.28 eV (22%) too high. In rev-vdW-DF2, 29 differences between them of over 0.2 eV (0.87 on average) were 58% off, and 86% had the right sign. So rev-vdW-DF2 missed our pass mark (0.2 eV and 25%, with differences under 50% off and 85% right in sign). RPBE met it. Trends between faces are barely tested. No measured case had a halogen, a precursor or a large ligand, or was on Mo or a silicide.", "In all 26 whole reactions that were checked against tabulated enthalpies (of metal halides, carbonyls and RuO₄), all four methods put the way from the gaseous precursor to the film too far uphill, by a mean 1.6 to 1.9 eV a molecule (47% to 57% of the mean size). Their spread doesn't show this error, and how it's shared among the steps is unknown.", "A random 162 steps were searched again on PET-MAD alone, about three times as hard and from another seed. In rev-vdW-DF2 its top was over 0.1 eV lower (about 14% of a typical barrier) in 24, and that much higher in 11. Only 10 of the lower ones were converged saddles that lead to the products, and those were at most 0.5 eV lower.", "As a test of the program alone, VASP made r²SCAN+rVV10 single points on the same structures for 1099 steps of smaller fragments without spin. Its barriers differed from our DFT code's by a mean 0.004 eV (0.6% of their mean size), and by at most 0.03."], "outcome": "The top is a saddle that was converged on DFT's forces, with a negative curvature along its mode. DFT relaxations from its two sides gave the structures before and after it. Those could stop at 0.05 eV/Å, so either may be a shelf and no true minimum.", "top_above_the_reactants_eV": {"rev-vdW-DF2": 0.71, "r²SCAN+rVV10": 0.76, "optB88-vdW": 0.72, "RPBE": 0.56, "range": "0.20 eV, 29% of their mean size (0.05 eV without RPBE)"}, "reaction_energy_eV": {"rev-vdW-DF2": 0.38, "r²SCAN+rVV10": 0.3, "optB88-vdW": 0.41, "RPBE": 0.27, "range": "0.14 eV, 41% of their mean size (0.11 eV without RPBE)", "signs": "agree"}, "rates": {"about": "By transition-state theory, at kT/h over the highest in free energy of the top and the two sides, with no tunnelling, diffusion or count of equivalent paths. Where two fragments meet, a constant is per site, and is to be multiplied by both coverages. The adsorbate's atoms vibrate harmonically on a rigid slab, with imaginary modes and those under 50 cm⁻¹ raised to that, which understates the entropy of what is loosely bound.", "°C": [200, 300, 400], "forward": {"rev-vdW-DF2_zero_point_change_to_the_top_eV": -0.05, "rev-vdW-DF2_prefactor_over_the_top_at_300_°C_per_s": "2.0e+13", "log10_rate_constant_per_s": {"rev-vdW-DF2": [6.2, 7.5, 8.4], "r²SCAN+rVV10": [5.7, 7.1, 8.0], "optB88-vdW": [6.2, 7.5, 8.4], "RPBE": [7.8, 8.8, 9.5], "range": [2.1, 1.7, 1.5], "range_without_RPBE": [0.5, 0.4, 0.4]}}, "backward": {"rev-vdW-DF2_zero_point_change_to_the_top_eV": -0.03, "rev-vdW-DF2_prefactor_over_the_top_at_300_°C_per_s": "1.6e+13", "log10_rate_constant_per_s": {"rev-vdW-DF2": [9.9, 10.5, 10.9], "r²SCAN+rVV10": [8.5, 9.4, 10.0], "optB88-vdW": [10.1, 10.7, 11.1], "RPBE": [10.3, 10.8, 11.2], "range": [1.8, 1.4, 1.2], "range_without_RPBE": [1.6, 1.3, 1.1]}}}, "in_rev-vdW-DF2": {"apart": {"Al(N(CH3)2)I*": "Al to 2 Al and 1 Sc; N to 1 Sc", "AlI*": "Al to 3 Al", "N(CH3)2*": "N to 1 Al and 1 Sc"}, "along_the_path": {"before": {"eV_against_the_top_on_the_structures_mesh": -0.76, "parting_Al1–N6_Å": 1.9, "bonded": "Al to 2 Al and 1 Sc; N to 1 Sc"}, "top": {"eV_against_the_top_on_the_structures_mesh": 0.0, "parting_Al1–N6_Å": 3.2, "bonded": "Al to 3 Al and 1 Sc; N to 1 Sc"}, "after": {"eV_against_the_top_on_the_structures_mesh": -0.01, "parting_Al1–N6_Å": 3.56, "bonded": "Al to 3 Al; N to 1 Sc"}}, "at_the_top": {"bonds_to_the_slab_Å": {"Al1–Al(s)": [2.58, 2.58, 2.75], "Al1–Sc(s)": [3.29], "N6–Sc(s)": [2.04]}, "own_bonds_Å": {"C2–N6": 1.46, "N6–C7": 1.46, "Al1–I11": 2.52}, "bader_charge_e": -0.69, "bader_charges_e": {"Al1": 0.53, "C2": 0.32, "N6": -1.13, "C7": 0.32, "I11": -0.7}, "work_function_eV": {"clean": 4.43, "with_it": 4.63}, "d_band_centre_of_the_bonded_atoms_when_clean_eV": 1.95, "largest_move_of_a_slab_atom_Å": 0.49, "wavenumbers_cm-1": "22i 17 34 43 83 92 97 139 181 191 221 246 313 387 484 914 1022 1046 1094 1115 1201 1375 1396 1401 1415 1425 1443 2851 2857 2899 2904 2954 2956", "structure_Å": "Al1 0.00 0.00 1.75; C2 2.25 -2.71 3.15; H3 3.10 -3.29 3.55; H4 1.64 -2.35 4.00; H5 1.62 -3.40 2.56; N6 2.71 -1.60 2.33; C7 3.49 -0.68 3.14; H8 2.90 -0.30 4.00; H9 3.82 0.19 2.55; H10 4.40 -1.18 3.54; I11 -0.35 0.22 4.24; Sc(s) 2.54 -1.48 0.29; Al(s) -0.34 -1.69 -0.17; Al(s) -1.80 1.03 -0.05; Al(s) 1.29 1.12 -0.18"}}, "run_times": ["a search for a fragment's poses with the learned potential PET-MAD (75 atoms): 670 s on 16 vCPUs (AMD EPYC).", "a search for a step's saddles with the learned potential PET-MAD (75 atoms): 516 s on 16 vCPUs (AMD EPYC).", "rev-vdW-DF2 search for a saddle and its ends in our DFT code, with the learned potential PET-MAD choosing the steps, 2 runs (75 atoms): 472 to 623 s each on 16 vCPUs (AMD EPYC).", "rev-vdW-DF2 relaxation of a slab in our DFT code (64 atoms): 17 s on 16 vCPUs (AMD EPYC).", "rev-vdW-DF2 single point on a slab in our DFT code, with a search for lower electronic states, 3 runs (64 to 75 atoms): 14 to 151 s each on 16 vCPUs (AMD EPYC).", "r²SCAN+rVV10 single point on a slab in our DFT code, with a search for lower electronic states, 2 runs (64 to 75 atoms): 59 to 116 s each on 16 vCPUs (AMD EPYC, Intel Xeon).", "optB88-vdW single point on a slab in our DFT code, with a search for lower electronic states, 2 runs (64 to 75 atoms): 23 to 28 s each on 16 vCPUs (AMD EPYC).", "RPBE single point on a slab in our DFT code, with a search for lower electronic states, 2 runs (64 to 75 atoms): 12 to 31 s each on 16 vCPUs (AMD EPYC).", "searches for saddles and their ends with a learned potential, and not DFT (75 atoms): 40 s on one shared H100.", "rev-vdW-DF2 force constants of an adsorbate by finite differences in our DFT code, 2 runs (75 atoms): 225 to 527 s each on 16 vCPUs (AMD EPYC)."]}